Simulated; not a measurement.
{"series": "Y adatoms on metals' hcp (10-10) faces", "what_changes": "the substrate's metal", "about": "These values are gathered from the members' own records, and the series may have further members that aren't given here. A pair of members is compared in the methods that have both. The methods disagree on it if two put it in opposite orders, each by more than any stated margin, and it's otherwise too close to tell if one is within that margin. Signs are counted likewise. A percentage is null where the mean size is within the margin. Agreement between methods doesn't show that they're right.", "quantities": [{"quantity": "barrier for hopping, in the easiest direction, in eV", "methods_and_checks": ["Plane-wave PAW in the DFT code. Sites and paths were searched on a learned potential that was corrected to each member's first method, and were converged in every semilocal one, while any hybrid's values are single points. A barrier for hopping is the highest saddle on the lowest route that was found from the adatom's lowest site to a copy of it, less that site's energy. On flat faces, mostly of metals, r²SCAN+rVV10's barriers have a median error of 26% against 87 measurements, which misses our mark of 20%."], "members": [{"member": "Co(10-10)", "RPBE": 0.038, "r²SCAN+rVV10": 0.054}, {"member": "Ru(10-10)", "note": "Its own record lists a doubt.", "PBEsol": 0.112, "r²SCAN+rVV10": 0.074, "RPBE": 0.103}], "agreement": {"margin": 0.02, "r²SCAN+rVV10 against RPBE": {"on_each_member's_sign": {"agree": 2, "disagree": 0}, "on_each_pair's_order": {"agree": 0, "disagree": 0, "too_close_to_tell": 1}, "mean_difference": -0.0065, "mean_absolute_difference_as_percent_of_the_mean_size": 31.9, "mean_absolute_difference_in_changes_between_members_as_percent_of_their_mean_size": 69.2}}}, {"quantity": "barrier for hopping, in any other direction, in eV", "methods_and_checks": ["Plane-wave PAW in the DFT code. Sites and paths were searched on a learned potential that was corrected to each member's first method, and were converged in every semilocal one, while any hybrid's values are single points. A barrier for hopping is the highest saddle on the lowest route that was found from the adatom's lowest site to a copy of it, less that site's energy. On flat faces, mostly of metals, r²SCAN+rVV10's barriers have a median error of 26% against 87 measurements, which misses our mark of 20%."], "members": [{"member": "Co(10-10)", "RPBE": 0.842, "r²SCAN+rVV10": 0.89}, {"member": "Ru(10-10)", "note": "Its own record lists a doubt.", "PBEsol": 1.167, "r²SCAN+rVV10": 1.2, "RPBE": 1.045}], "agreement": {"margin": 0.02, "r²SCAN+rVV10 against RPBE": {"on_each_member's_sign": {"agree": 2, "disagree": 0}, "on_each_pair's_order": {"agree": 1, "disagree": 0}, "mean_difference": 0.102, "mean_absolute_difference_as_percent_of_the_mean_size": 10.8, "mean_absolute_difference_in_changes_between_members_as_percent_of_their_mean_size": 52.7}}}, {"quantity": "adsorption energy, in eV", "methods_and_checks": ["Plane-wave PAW in the DFT code. Sites and paths were searched on a learned potential that was corrected to each member's first method, and were converged in every semilocal one, while any hybrid's values are single points. An adsorption energy is from the clean slab and the free atom, and is negative where the atom binds. Against 26 measured adsorption energies of metal atoms, nearly all on metals, r²SCAN+rVV10's median error is 26% (0.53 eV; always guessing the measured median gives 15%), and it binds too strongly in 21. That misses our mark of 10%."], "members": [{"member": "Co(10-10)", "RPBE": -4.916, "r²SCAN+rVV10": -5.617}, {"member": "Ru(10-10)", "note": "Its own record lists a doubt.", "PBEsol": -6.738, "r²SCAN+rVV10": -6.498, "RPBE": -5.614}], "agreement": {"margin": 0.02, "all methods": {"on_each_member's_sign": {"agree": 2, "disagree": 0}, "on_each_pair's_order": {"agree": 1, "disagree": 0}}, "r²SCAN+rVV10 against RPBE": {"on_each_member's_sign": {"agree": 2, "disagree": 0}, "on_each_pair's_order": {"agree": 1, "disagree": 0}, "mean_difference": -0.792, "mean_absolute_difference_as_percent_of_the_mean_size": 15.1, "mean_absolute_difference_in_changes_between_members_as_percent_of_their_mean_size": 26.2}}}]}